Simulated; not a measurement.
{"formula": "NbVNi4", "space_group": "C2/m", "property": "magnetic ground state among collinear orders", "method": {"name": "r²SCAN", "program": "dft", "known_error": "On metals of V to Ni other than oxides and halides in our tests, it told rightly whether a magnet has a net moment or is an antiferromagnet in 82 of 96, made strong magnets' net moments 14% too large on average, and gave moments to 13 of 22 that have no magnetic order. Its competing phases and elements may have used any of our builds. Put on one zero, their energies agreed within 0.13 meV per atom in nine of ten, but about one magnetic run in fifty ended in another state."}, "notes": ["The moments are spins alone, and a site's is that within a sphere whose radius is about 0.4 of its atom's shortest bond.", "A label such as Ni1 counts that element's sites, in the structure's order.", "Plain r²SCAN's moments in the antiferromagnetic metals that we tested were about right where the measured ones are large, but 1 to 2 μB too high where those are about 2 μB or less. Plain r²SCAN also gives moments, small or large, to many metals that have no magnetic order."], "caution": "Some of these results are doubtful; see the notes after them.", "structure": {"cell": {"a": 8.153, "b": 3.528, "c": 5.292, "beta": 108.86}, "sites": [["Nb", "2a", 0, 0, 0], ["V", "2c", 0, 0, 0.5], ["Ni", "4i", 0.328, 0, 0.6566], ["Ni", "4i", 0.3329, 0, 0.1756]], "relaxed_in": "r²SCAN", "starting_structure": "a calculated one from the Alexandria database"}, "values": {"magnetic_order": "antiferromagnetic", "kind_of_order_is_decided_in_this_method": true, "net_moment_μB_per_formula_unit": 0.0, "site_moments_μB": {"V": [0.65, -0.65], "Ni1": [0.07, -0.07], "Ni2": [0.04, -0.04]}, "list_of_orders": [{"order": "spins opposed in all of the V–V pairs at 3.53 Å, half at 4.44 Å and all at 5.29 Å", "energy_meV_per_magnetic_atom": -23}, {"order": "the ground state's order (spins opposed in none of the V–V pairs at 3.53 Å, all at 4.44 Å and all at 5.29 Å)", "energy_meV_per_magnetic_atom": -22}, {"order": "spins opposed in none of the V–V pairs at 3.53 Å, none at 4.44 Å and all at 5.29 Å", "energy_meV_per_magnetic_atom": -19.1}, {"order": "spins opposed in half of the V–V pairs at 3.53 Å, 1/4 at 4.44 Å and all at 5.29 Å", "energy_meV_per_magnetic_atom": -16.0}, {"order": "parallel spins (0.3 μB on V)", "energy_meV_per_magnetic_atom": 0}]}, "ground_state": {"method": "r²SCAN", "program": "dft", "energy_above_hull_meV_per_atom": 45}, "notes_on_the_results": {"notes": ["By their coarse meshes of k-points, the list's energies can be several meV off.", "Spins are parallel out to 3.53 Å, and opposed in all of the V–V pairs at 4.44 Å and in all at 5.29 Å. Only some starts reach its moments, and DFT often gives such a metal moments that the real one lacks, so this one's may not be real.", "This is the lowest state found from 16 collinear starts. The list's distances and energies, per V, are from rougher runs with fewer k-points, on one structure close to the final one. With the two compared states relaxed and with the full k-points, this state lies 17.7 meV per V below the state without moments. The order that is lowest in the list ends 1.7 meV per V above this one."]}}